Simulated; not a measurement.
{"material": "Pnma NiSi(111) on Fm-3m TiN(100)", "family": "joints between two conductors", "design": {"substrate": "TiN", "film": "NiSi", "fit": 1}, "method": "One abrupt interface between two stoichiometric slabs in vacuum, at 0 K, with the film strained to the substrate. Indices are on the axes of each space group's standard setting. Each crystal was relaxed beforehand in r²SCAN+rVV10 in VASP. The learned potential PET-MAD ranked its faces and endings, and with D3 chose the arrangement, and but for magnetic metals and some other magnets set the film's thinning and inner displacements and each slab's far face, which DFT holds as they are. r²SCAN+rVV10 in our DFT code (PAW, 480 eV, dipole correction) relaxed up to 6 Å on each side of the interface, and the same atoms of each slab alone, for up to three pairs of endings. The values are those of the pair with the highest work of separation less the cost of its two cuts, which is the potential's less what the bare slabs gain in DFT.", "check_against_measurements": {"summary": "The works were compared with published values for 30 pairs. The 6 pairs of solid elements, whose values rest on estimated surface energies, were 0.27 J/m² off (root mean square), but the 24 of a metal on a carbide, nitride or boride, mostly measured as liquid drops and then raised by 28% (the median by which the solid metals' calculated surface energies exceed their liquids' measured surface tensions), were 1.3 J/m² too high on average, and their differences hardly beat predicting none (1.15 against 1.26 J/m²). The work functions of 41 faces, nearly all of elements, were 0.31 eV off, and 0.11 eV too low on average. Works between other compounds, and the distance, are unchecked. About a fifth of the library was added after this comparison: most of its magnets, ordered alloys and semimetals, every crystal of over 24 atoms, and those with Pr, Nd or a noble gas.", "properties": {"work of separation": {"bar": "missed, with an error in a change of 1.18 J/m², against a bar of 0.45 and 1.44 for predicting no change", "least_change_taken_as_resolved": "1.45 J/m²"}, "contact potential": {"bar": "missed, with an error in a change of 0.41 eV, against a bar of 0.30 and 0.82 for predicting no change", "least_change_taken_as_resolved": "0.45 eV"}}}, "warnings": ["Nothing tests how far the two crystals would react in time, or whether this interface could be grown. Other faces, endings or oxygen contents can give very different values."], "substrate": {"formula": "TiN", "space_group": "Fm-3m", "lattice_lengths_A": [4.233, 4.233, 4.233], "face": "(100)", "cells_in_the_ending": 1, "outer_planes_before_relaxing": "TiN, TiN at 2.1 Å", "on_the_relaxed_bare_face": "each element's outermost atom lies at a depth of 0.0 Å for N and 0.2 Å for Ti", "bare_work_function_eV": 2.81}, "film": {"formula": "NiSi", "space_group": "Pnma", "lattice_lengths_A": [5.109, 3.329, 5.567], "face": "(111)", "cells_in_the_ending": 1, "outer_planes_before_relaxing": "Ni₂, NiSi at 1.1 Å, NiSi₂ at 1.4 Å, Si at 1.8 Å", "on_the_relaxed_bare_face": "each element's outermost atom lies at a depth of 0.0 Å for Ni and 0.7 Å for Si", "note": "The lattice lengths are the unstrained crystal's, and the bare levels the strained film's.", "bare_work_function_eV": 4.48}, "fit": "3 cells of NiSi(111) on 12 of TiN(100), with [1-10] along [011], in 107.5 Å² and 264 atoms; the film is strained by −0.9% and −4.8% in the plane and +2.2% along its normal", "values": {"work_of_separation_J_per_m2": 2.17, "shortest_distance_across_A": 1.85, "contact_potential_eV": 1.67}, "standard_errors": {}, "definitions": {"work_of_separation_J_per_m2": "The energy to part the interface into two relaxed slabs, with the film still strained.", "shortest_distance_across_A": "The shortest distance between an atom of the substrate and one of the film.", "contact_potential_eV": "The film's work function less the substrate's, on the bare faces that join."}, "search": ["the learned potential PET-MAD, with D3's dispersion, relaxed 30 placings of 3 pairs of endings, and has a work of separation of 2.31 J/m² for this one", "TiN ends, before relaxing and in one cell of its face, in TiN, TiN at 2.1 Å", "NiSi ends, before relaxing and in one cell of its face, in Ni₂, NiSi at 1.1 Å, NiSi₂ at 1.4 Å, Si at 1.8 Å"], "other_endings": ["in the same DFT with NiSi ending in Ni, NiSi at 0.8 Å, NiSi₂ at 1.2 Å, Si at 1.5 Å (the cut goes through a plane of Ni₂, and leaves it partly filled, with Ni), which ranks 0.31 J/m² behind: contact potential +1.96 eV and work of separation 1.77 J/m², with a bare work function of 4.77 eV for NiSi and Ni–N nearest across (its joined cell's furthest atom, of Si, moved 0.43 Å)", "in the same DFT with NiSi ending in NiSi, NiSi₂ at 0.4 Å, Si at 0.8 Å, Ni₂ at 1.6 Å, which ranks 0.69 J/m² behind: contact potential +2.08 eV and work of separation 1.49 J/m², with a bare work function of 4.89 eV for NiSi and Ni–N nearest across (its joined cell's furthest atom, of Si, moved 0.40 Å)"], "bonding": "shortest distance across 1.85 Å (Ni–N, the film's atom first); contacts within 1.17 times their covalent radii and 0.7 Å of both atoms' shortest: Ni–N 5.6 per nm² at 1.85–2.09 Å, Ni–Ti 8.4 per nm² at 2.39–3.29 Å, Si–Ti 5.6 per nm² at 2.81–3.10 Å", "structure": {"cell_A": [[5.986, 0.0, 0.0], [0.0, 17.957, 0.0], [0.0, 0.0, 38.4]], "symbols": "Ti N Ti N Ti N Ti N Ti N Ti N Ti N Ti N Ti N Ti N Ti N Ti N Ti N Ti N Ti N Ti N Ti N Ti N Ti N Ti N Ti N Ti N Ti N Ti N Ti N Ti N Ti N Ti N Ti N Ti N Ti N Ti N Ti N Ti N Ti N Ti N Ti N Ti N Ti N Ti N Ti N Ti N Ti N Ti N Ti N Ti N Ti N Ti N Ti N Ti N Ti N Ti N Ti N Ti N Ti N Ti N Ti N Ti N Ti N Ti N Ti N Ti N Ti N Ti N Ti N Ti N Ti N Ti N Ti N Ti N Ti N Ti N Si Ni Si Si Ni Si Ni Ni Si Ni Si Si Ni Si Ni Ni Si Ni Si Si Ni Si Ni Ni Si Ni Si Si Ni Si Ni Ni Si Ni Si Si Ni Si Ni Ni Si Ni Si Si Ni Si Ni Ni Si Ni Si Si Ni Si Ni Ni Si Ni Si Si Ni Si Ni Ni Si Ni Si Si Ni Si Ni Ni Si Ni Si Si Ni Si Ni Ni Si Ni Si Si Ni Si Ni Ni Si Ni Si Si Ni Si Ni Ni Si Ni Si Si Ni Si Ni Ni Si Ni Si Si Ni Si Ni Ni Si Ni Si Si Ni Si Ni Ni", "substrate_atoms": 144, "positions_from_the_learned_potential_A": [[1.5, 1.49, 7.3], [0.0, 17.96, 7.11], [5.98, 17.96, 9.3], [1.5, 1.49, 9.28], [1.49, 1.5, 11.38], [5.99, 17.96, 11.41], [5.98, 0.0, 13.53], [1.49, 1.49, 13.49], [1.47, 1.5, 15.6], [5.98, 0.0, 15.66], [5.98, 17.95, 17.73], [1.46, 1.47, 17.65], [1.5, 4.49, 7.3], [0.0, 2.99, 7.11], [5.98, 2.99, 9.3], [1.5, 4.49, 9.28], [1.49, 4.49, 11.38], [5.99, 2.99, 11.41], [5.99, 2.99, 13.52], [1.5, 4.49, 13.49], [1.48, 4.51, 15.61], [5.97, 2.99, 15.65], [5.98, 2.95, 17.75], [1.48, 4.5, 17.69], [1.5, 7.48, 7.3], [0.0, 5.99, 7.11], [5.98, 5.98, 9.3], [1.5, 7.48, 9.28], [1.49, 7.48, 11.38], [5.99, 5.98, 11.41], [0.01, 5.99, 13.52], [1.5, 7.48, 13.49], [1.51, 7.47, 15.61], [5.98, 5.99, 15.67], [0.06, 5.99, 17.8], [1.51, 7.48, 17.66], [1.5, 10.47, 7.3], [0.0, 8.98, 7.11], [5.98, 8.98, 9.3], [1.5, 10.47, 9.28], [1.49, 10.47, 11.38], [5.99, 8.98, 11.41], [5.98, 8.98, 13.51], [1.5, 10.48, 13.49], [1.51, 10.48, 15.61], [0.01, 8.98, 15.57], [0.02, 8.99, 17.56], [1.5, 10.47, 17.68], [1.5, 13.47, 7.3], [0.0, 11.97, 7.11], [5.98, 11.97, 9.3], [1.5, 13.47, 9.28], [1.49, 13.47, 11.38], [5.99, 11.97, 11.41], [5.98, 11.97, 13.51], [1.5, 13.47, 13.5], [1.49, 13.46, 15.61], [0.01, 11.97, 15.64], [5.91, 12.0, 17.72], [1.51, 13.46, 17.66], [1.5, 16.46, 7.3], [0.0, 14.96, 7.11], [5.98, 14.96, 9.3], [1.5, 16.46, 9.28], [1.49, 16.46, 11.38], [5.99, 14.96, 11.41], [5.98, 14.97, 13.51], [1.5, 16.46, 13.5], [1.5, 16.47, 15.63], [0.01, 14.96, 15.64], [5.98, 14.99, 17.71], [1.52, 16.46, 17.72], [4.49, 1.49, 7.3], [2.99, 17.96, 7.11], [2.99, 17.96, 9.3], [4.49, 1.49, 9.28], [4.49, 1.5, 11.38], [2.99, 17.96, 11.41], [2.99, 0.0, 13.52], [4.49, 1.5, 13.51], [4.47, 1.5, 15.63], [2.99, 0.0, 15.64], [3.0, 0.03, 17.7], [4.45, 1.5, 17.76], [4.49, 4.49, 7.3], [2.99, 2.99, 7.11], [2.99, 2.99, 9.3], [4.49, 4.49, 9.28], [4.49, 4.49, 11.38], [2.99, 2.99, 11.41], [2.98, 3.0, 13.51], [4.49, 4.49, 13.51], [4.49, 4.5, 15.63], [2.98, 3.0, 15.61], [2.88, 3.05, 17.65], [4.49, 4.5, 17.64], [4.49, 7.48, 7.3], [2.99, 5.99, 7.11], [2.99, 5.98, 9.3], [4.49, 7.48, 9.28], [4.49, 7.48, 11.38], [2.99, 5.98, 11.41], [2.99, 5.99, 13.53], [4.49, 7.48, 13.51], [4.49, 7.47, 15.63], [3.01, 5.99, 15.67], [2.97, 6.02, 17.79], [4.55, 7.5, 17.78], [4.49, 10.47, 7.3], [2.99, 8.98, 7.11], [2.99, 8.98, 9.3], [4.49, 10.47, 9.28], [4.49, 10.47, 11.38], [2.99, 8.98, 11.41], [2.99, 8.97, 13.52], [4.49, 10.47, 13.48], [4.47, 10.48, 15.59], [3.0, 8.97, 15.65], [3.02, 8.98, 17.74], [4.46, 10.48, 17.64], [4.49, 13.47, 7.3], [2.99, 11.97, 7.11], [2.99, 11.97, 9.3], [4.49, 13.47, 9.28], [4.49, 13.47, 11.38], [2.99, 11.97, 11.41], [3.0, 11.97, 13.51], [4.49, 13.47, 13.48], [4.5, 13.46, 15.58], [2.99, 11.97, 15.65], [3.0, 11.95, 17.75], [4.49, 13.46, 17.66], [4.49, 16.46, 7.3], [2.99, 14.96, 7.11], [2.99, 14.96, 9.3], [4.49, 16.46, 9.28], [4.49, 16.46, 11.38], [2.99, 14.96, 11.41], [3.0, 14.97, 13.51], [4.49, 16.46, 13.48], [4.5, 16.47, 15.61], [3.0, 14.96, 15.59], [3.09, 14.89, 17.6], [4.52, 16.45, 17.69], [1.3, 9.59, 31.29], [3.02, 11.01, 31.03], [5.46, 6.76, 31.02], [5.19, 11.8, 30.94], [1.69, 7.45, 30.7], [3.54, 8.76, 30.5], [5.71, 8.73, 29.82], [0.86, 11.06, 29.49], [3.11, 10.9, 28.8], [4.85, 12.34, 28.54], [1.49, 8.15, 28.48], [5.11, 7.01, 28.32], [3.75, 8.77, 28.13], [5.49, 10.19, 27.94], [1.73, 10.05, 27.23], [2.83, 12.41, 26.96], [5.04, 12.21, 26.25], [4.8, 7.65, 26.02], [3.43, 9.37, 25.87], [1.06, 8.37, 25.8], [5.67, 10.09, 25.65], [1.44, 11.52, 25.41], [3.65, 11.33, 24.72], [2.73, 7.69, 24.43], [4.97, 7.52, 23.75], [0.72, 8.96, 23.48], [5.34, 10.71, 23.33], [2.95, 9.62, 23.28], [1.6, 11.39, 23.15], [1.34, 6.83, 22.87], [5.6, 12.63, 22.2], [4.65, 8.98, 21.95], [0.82, 8.84, 21.14], [2.77, 10.25, 21.06], [1.38, 12.03, 20.91], [5.02, 10.86, 20.61], [1.4, 6.67, 20.61], [3.1, 8.14, 20.44], [5.2, 7.95, 19.68], [0.93, 10.37, 19.49], [5.29, 3.6, 31.29], [1.02, 5.03, 31.03], [3.47, 0.77, 31.02], [3.2, 5.82, 30.94], [5.68, 1.46, 30.7], [1.54, 2.78, 30.5], [3.71, 2.74, 29.82], [4.85, 5.07, 29.49], [1.12, 4.91, 28.8], [2.86, 6.36, 28.54], [5.48, 2.17, 28.48], [3.11, 1.02, 28.32], [1.75, 2.78, 28.13], [3.49, 4.21, 27.94], [5.72, 4.06, 27.23], [0.84, 6.42, 26.96], [3.05, 6.23, 26.25], [2.81, 1.67, 26.02], [1.44, 3.39, 25.87], [5.05, 2.39, 25.8], [3.67, 4.1, 25.65], [5.43, 5.53, 25.41], [1.66, 5.33, 24.69], [0.76, 1.72, 24.44], [2.99, 1.56, 23.74], [4.73, 2.99, 23.5], [3.35, 4.72, 23.33], [0.98, 3.62, 23.17], [5.6, 5.4, 23.11], [5.36, 0.85, 22.91], [3.57, 6.66, 22.2], [2.71, 3.01, 21.86], [4.95, 2.87, 21.2], [0.69, 4.24, 20.89], [5.24, 5.97, 20.79], [2.84, 5.0, 20.72], [5.51, 0.72, 20.67], [1.41, 2.08, 20.24], [3.69, 1.88, 19.6], [4.51, 4.33, 19.47], [3.3, 15.58, 31.29], [5.01, 17.0, 31.03], [1.47, 12.74, 31.02], [1.2, 17.79, 30.94], [3.68, 13.43, 30.7], [5.53, 14.75, 30.5], [1.72, 14.71, 29.82], [2.85, 17.04, 29.49], [5.11, 16.88, 28.8], [0.86, 0.37, 28.54], [3.49, 14.14, 28.48], [1.12, 12.99, 28.32], [5.74, 14.76, 28.13], [1.5, 16.18, 27.94], [3.73, 16.03, 27.23], [4.83, 0.44, 26.96], [1.05, 0.24, 26.25], [0.81, 13.64, 26.02], [5.43, 15.36, 25.87], [3.05, 14.36, 25.8], [1.68, 16.08, 25.65], [3.43, 17.5, 25.41], [5.65, 17.3, 24.7], [4.74, 13.69, 24.42], [0.99, 13.54, 23.73], [2.75, 14.94, 23.42], [1.39, 16.71, 23.36], [4.98, 15.61, 23.19], [3.62, 17.39, 23.09], [3.37, 12.78, 22.86], [1.6, 0.72, 22.2], [0.72, 14.96, 21.87], [2.94, 14.72, 21.05], [4.65, 16.2, 20.93], [3.23, 17.94, 20.7], [0.81, 16.98, 20.89], [3.6, 12.59, 20.6], [5.33, 14.05, 20.32], [1.5, 13.78, 19.55], [2.27, 16.25, 19.49]], "relaxed_positions_A": [[1.5, 1.49, 7.3], [0.0, 17.96, 7.11], [5.98, 17.96, 9.3], [1.5, 1.49, 9.28], [1.49, 1.5, 11.38], [5.99, 17.96, 11.41], [5.98, -0.0, 13.52], [1.49, 1.5, 13.48], [1.46, 1.49, 15.6], [5.98, -0.0, 15.66], [5.98, 17.93, 17.73], [1.46, 1.44, 17.6], [1.5, 4.49, 7.3], [0.0, 2.99, 7.11], [5.98, 2.99, 9.3], [1.5, 4.49, 9.28], [1.49, 4.49, 11.38], [5.99, 2.99, 11.41], [5.98, 2.99, 13.51], [1.49, 4.48, 13.49], [1.48, 4.5, 15.61], [5.97, 2.99, 15.67], [5.97, 2.93, 17.81], [1.48, 4.49, 17.7], [1.5, 7.48, 7.3], [0.0, 5.99, 7.11], [5.98, 5.98, 9.3], [1.5, 7.48, 9.28], [1.49, 7.48, 11.38], [5.99, 5.98, 11.41], [-0.0, 5.98, 13.51], [1.5, 7.47, 13.48], [1.52, 7.46, 15.6], [5.98, 5.98, 15.68], [0.05, 5.98, 17.81], [1.5, 7.48, 17.64], [1.5, 10.47, 7.3], [0.0, 8.98, 7.11], [5.98, 8.98, 9.3], [1.5, 10.47, 9.28], [1.49, 10.47, 11.38], [5.99, 8.98, 11.41], [5.99, 8.97, 13.52], [1.5, 10.47, 13.49], [1.51, 10.48, 15.62], [0.0, 8.97, 15.6], [0.01, 8.96, 17.58], [1.5, 10.46, 17.7], [1.5, 13.47, 7.3], [0.0, 11.97, 7.11], [5.98, 11.97, 9.3], [1.5, 13.47, 9.28], [1.49, 13.47, 11.38], [5.99, 11.97, 11.41], [5.98, 11.97, 13.51], [1.5, 13.46, 13.5], [1.49, 13.45, 15.61], [0.0, 11.96, 15.66], [5.93, 11.99, 17.74], [1.52, 13.45, 17.69], [1.5, 16.46, 7.3], [0.0, 14.96, 7.11], [5.98, 14.96, 9.3], [1.5, 16.46, 9.28], [1.49, 16.46, 11.38], [5.99, 14.96, 11.41], [5.99, 14.96, 13.51], [1.5, 16.46, 13.5], [1.5, 16.47, 15.62], [0.01, 14.96, 15.64], [5.98, 14.97, 17.72], [1.52, 16.45, 17.72], [4.49, 1.49, 7.3], [2.99, 17.96, 7.11], [2.99, 17.96, 9.3], [4.49, 1.49, 9.28], [4.49, 1.5, 11.38], [2.99, 17.96, 11.41], [2.99, 0.0, 13.52], [4.48, 1.5, 13.5], [4.47, 1.49, 15.62], [2.99, -0.01, 15.64], [3.0, 0.03, 17.71], [4.44, 1.5, 17.77], [4.49, 4.49, 7.3], [2.99, 2.99, 7.11], [2.99, 2.99, 9.3], [4.49, 4.49, 9.28], [4.49, 4.49, 11.38], [2.99, 2.99, 11.41], [2.98, 2.99, 13.51], [4.49, 4.49, 13.52], [4.49, 4.49, 15.66], [2.98, 2.99, 15.63], [2.87, 3.02, 17.69], [4.49, 4.48, 17.65], [4.49, 7.48, 7.3], [2.99, 5.99, 7.11], [2.99, 5.98, 9.3], [4.49, 7.48, 9.28], [4.49, 7.48, 11.38], [2.99, 5.98, 11.41], [2.99, 5.98, 13.52], [4.49, 7.47, 13.5], [4.49, 7.45, 15.61], [2.99, 5.98, 15.68], [2.97, 6.0, 17.83], [4.55, 7.49, 17.79], [4.49, 10.47, 7.3], [2.99, 8.98, 7.11], [2.99, 8.98, 9.3], [4.49, 10.47, 9.28], [4.49, 10.47, 11.38], [2.99, 8.98, 11.41], [3.0, 8.96, 13.52], [4.49, 10.47, 13.48], [4.47, 10.48, 15.59], [3.0, 8.96, 15.65], [3.02, 8.97, 17.74], [4.46, 10.47, 17.64], [4.49, 13.47, 7.3], [2.99, 11.97, 7.11], [2.99, 11.97, 9.3], [4.49, 13.47, 9.28], [4.49, 13.47, 11.38], [2.99, 11.97, 11.41], [2.99, 11.96, 13.5], [4.49, 13.46, 13.47], [4.5, 13.44, 15.58], [2.99, 11.97, 15.66], [3.0, 11.94, 17.8], [4.49, 13.45, 17.64], [4.49, 16.46, 7.3], [2.99, 14.96, 7.11], [2.99, 14.96, 9.3], [4.49, 16.46, 9.28], [4.49, 16.46, 11.38], [2.99, 14.96, 11.41], [2.99, 14.96, 13.51], [4.49, 16.46, 13.48], [4.51, 16.46, 15.6], [3.0, 14.96, 15.61], [3.08, 14.9, 17.62], [4.52, 16.45, 17.68], [1.31, 9.66, 31.34], [3.02, 11.08, 31.08], [5.47, 6.83, 31.07], [5.2, 11.87, 30.99], [1.69, 7.51, 30.75], [3.54, 8.83, 30.55], [5.71, 8.79, 29.87], [0.86, 11.12, 29.54], [3.12, 10.96, 28.85], [4.86, 12.41, 28.6], [1.5, 8.22, 28.53], [5.12, 7.07, 28.38], [3.75, 8.84, 28.18], [5.49, 10.26, 27.99], [1.74, 10.11, 27.28], [2.84, 12.48, 27.02], [5.05, 12.28, 26.3], [4.81, 7.72, 26.07], [3.44, 9.44, 25.92], [1.06, 8.44, 25.85], [5.67, 10.16, 25.7], [1.44, 11.58, 25.47], [3.66, 11.38, 24.76], [2.73, 7.74, 24.49], [4.97, 7.56, 23.79], [0.72, 9.0, 23.51], [5.34, 10.74, 23.37], [2.96, 9.66, 23.32], [1.61, 11.44, 23.2], [1.36, 6.87, 22.91], [5.61, 12.64, 22.22], [4.66, 9.02, 21.97], [0.82, 8.84, 21.17], [2.76, 10.28, 21.12], [1.36, 12.03, 20.9], [5.01, 10.89, 20.61], [1.41, 6.68, 20.65], [3.06, 8.19, 20.44], [5.17, 7.95, 19.73], [0.94, 10.33, 19.51], [5.3, 3.67, 31.34], [1.03, 5.09, 31.08], [3.47, 0.84, 31.07], [3.2, 5.88, 30.99], [5.68, 1.53, 30.75], [1.55, 2.84, 30.55], [3.72, 2.81, 29.87], [4.85, 5.14, 29.54], [1.12, 4.98, 28.85], [2.86, 6.42, 28.6], [5.49, 2.23, 28.53], [3.12, 1.09, 28.38], [1.76, 2.85, 28.18], [3.5, 4.27, 27.99], [5.73, 4.13, 27.28], [0.84, 6.49, 27.02], [3.05, 6.29, 26.3], [2.81, 1.73, 26.07], [1.44, 3.45, 25.92], [5.05, 2.45, 25.85], [3.68, 4.17, 25.7], [5.43, 5.6, 25.47], [1.67, 5.37, 24.74], [0.75, 1.77, 24.49], [2.99, 1.59, 23.77], [4.73, 3.03, 23.53], [3.36, 4.77, 23.36], [0.98, 3.66, 23.23], [5.61, 5.45, 23.16], [5.37, 0.9, 22.93], [3.59, 6.7, 22.21], [2.71, 3.04, 21.89], [4.96, 2.86, 21.22], [0.69, 4.26, 20.99], [5.24, 5.98, 20.81], [2.84, 5.02, 20.72], [5.52, 0.73, 20.7], [1.37, 2.14, 20.26], [3.67, 1.91, 19.65], [4.52, 4.33, 19.49], [3.3, 15.64, 31.34], [5.02, 17.06, 31.08], [1.48, 12.81, 31.07], [1.21, 17.86, 30.99], [3.69, 13.5, 30.75], [5.54, 14.82, 30.55], [1.72, 14.78, 29.87], [2.86, 17.11, 29.54], [5.11, 16.95, 28.85], [0.87, 0.44, 28.6], [3.49, 14.2, 28.53], [1.12, 13.06, 28.38], [5.75, 14.82, 28.18], [1.5, 16.24, 27.99], [3.74, 16.1, 27.28], [4.83, 0.5, 27.02], [1.06, 0.31, 26.3], [0.82, 13.71, 26.07], [5.43, 15.43, 25.92], [3.06, 14.43, 25.85], [1.68, 16.14, 25.7], [3.44, 17.57, 25.47], [5.66, 17.35, 24.74], [4.74, 13.74, 24.47], [0.99, 13.57, 23.77], [2.76, 14.98, 23.45], [1.39, 16.73, 23.39], [4.98, 15.64, 23.23], [3.62, 17.43, 23.15], [3.38, 12.83, 22.9], [1.62, 0.73, 22.23], [0.72, 14.98, 21.89], [2.94, 14.75, 21.07], [4.65, 16.22, 21.01], [3.24, 17.96, 20.72], [0.82, 17.0, 20.89], [3.59, 12.6, 20.65], [5.3, 14.09, 20.33], [1.49, 13.81, 19.58], [2.28, 16.27, 19.5]], "largest_force_eV_per_A": 0.044}, "run_times": ["structure search with the learned potential PET-MAD and D3 (264 atoms): 366 s on 16 vCPUs (Intel Xeon).", "r²SCAN+rVV10 relaxation of a slab in our DFT code, 7 runs (120 to 264 atoms): 171 to 1,750 s each on 16 vCPUs (AMD EPYC, Intel Xeon).", "r²SCAN+rVV10 single point of a slab in our DFT code, 3 runs (264 atoms): 243 to 272 s each on 60 vCPUs (AMD EPYC).", "r²SCAN+rVV10 single point of a slab in our DFT code, 4 runs (120 to 144 atoms): 105 to 134 s each on 16 vCPUs (AMD EPYC)."]}